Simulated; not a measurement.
{"material": "In₀.₁₈₇₅Al₀.₇₅Ga₀.₀₆₂₅N/In₀.₀₆₂₅Al₀.₆₂₅Ga₀.₃₁₂₅N on GaN(0001)", "family": "junctions of wurtzite nitrides and oxides", "design": {"substrate": "GaN", "face": "0001", "first": "In0.1875Al0.75Ga0.0625N", "second": "In0.0625Al0.625Ga0.3125N"}, "junction": "In₀.₁₈₇₅Al₀.₇₅Ga₀.₀₆₂₅N/In₀.₀₆₂₅Al₀.₆₂₅Ga₀.₃₁₂₅N on GaN(0001)", "substrate": "GaN", "face": "0001", "method": "VASP. Each layer is strained to the substrate's lattice and relaxed in r²SCAN+rVV10. Its band edges are HSE06's, plus the shift that spin–orbit coupling gives the valence edge in r²SCAN. A superlattice of the two, relaxed in r²SCAN, lines them up. An alloy's conduction edge is the centre of its lowest unfolded valley.", "check_against_measurements": {"summary": "Against ten measured wurtzite junctions, all with GaN or ZnO as one side, changes in the barrier for holes were worse than predicting none. That comes from ScAlN on GaN, which missed a second-hand value (Jin et al., 2020, as quoted by Lonergan et al., 2026) by 0.79 eV. Our DFT code gives the same barrier within 0.01, and the cause is unchecked. Scandium was left out of these rules after that was seen. The other nine missed by 0.07 on average, where their measured barriers average only 0.11 and none is over 0.25, so they miss the bar too. Of four barriers for electrons, two came out at about half the measured value, and one at over twice it. Larger barriers are unchecked, and the gaps weren't scored.", "properties": {"barrier for electrons": {"bar": "missed, with only four measured junctions against the six needed, which were 0.18 eV off on barriers that average 0.33", "least_change_taken_as_resolved": "0.35 eV"}, "barrier for holes": {"bar": "missed, with an error in a change of 0.25 eV, or 0.09 without one junction with scandium, where predicting no change has 0.17 and the bar is half of that", "least_change_taken_as_resolved": "0.35 eV"}}, "failed": {"barrier for holes, counting one junction with scandium, which was then left out of the family": "an error in a change of 0.25 eV, against a bar of 0.09 and 0.17 for predicting no change"}}, "limits": "The atoms are at rest and the interfaces abrupt. Each layer is taken as coherent and uniform, whether or not it could be grown so. This method's gaps are mostly too small, by up to about 0.3 eV in cubic III–V compounds, 0.5 in cubic II–VI ones and 0.9 in ZnO, so it can close a narrow gap that is really open. On this polar face the layers' polarisation gives them fields. The barriers are the steps at the interfaces, without those. An alloy's small cell can split its top valence bands without any strain, which lifts its valence edge. The small cell also mixes the valleys, so the conduction edge can lie 0.3 eV above the cell's lowest level, and is then uncertain by about 0.1. The line-up is the mean over two cuts of the alloy's cell, of which the first is shown.", "definition": "A barrier is the step in energy that a carrier meets in passing from the first layer into the second, as the mean of the superlattice's two interfaces. For electrons it is the second layer's conduction edge less the first's, and for holes the first layer's valence edge less the second's.", "barriers_eV": {"HSE06": {"electrons": 0.227, "holes": 0.012}, "HSE06 with spin–orbit coupling": {"electrons": 0.227, "holes": 0.01}}, "alignment_as_calculated": "of type I, with both carriers in the first layer, though its smaller barrier is near enough to zero for the method's error to change the type", "fields_along_0001_in_the_superlattices_layers_MV_per_cm": [-0.8, 1.2], "first_layer": {"material": "In0.1875Al0.75Ga0.0625N", "cell": "one special quasirandom structure of 32 atoms", "unstrained_a_by_Vegards_law_A": 3.189, "mean_strain_in_plane_percent": -0.22, "strain_along_growth_axis_percent": 0.33, "mean_tensile_stress_in_plane_GPa": -0.8, "mean_bond_lengths_A": {"Al–N": 1.906, "Ga–N": 1.959, "In–N": 2.098}, "band_gap_eV": {"HSE06": 3.938, "HSE06 with spin–orbit coupling": 3.937}, "HSE06_valleys_above_conduction_edge_eV": {"Γ": [0.0], "U": [1.71, 1.7, 1.7], "K": [2.13], "M": [2.57, 2.52, 2.54]}, "r2SCAN_splitting_of_top_two_valence_bands_by_strain_and_the_cells_low_symmetry_eV": 0.106, "structure_before_relaxing": {"cell_A": [[6.364, 0.0, 0.0], [-3.182, 5.511, 0.0], [0.0, 0.0, 10.26]], "symbols": ["In", "N", "Al", "N", "Al", "N", "Al", "N", "Al", "N", "In", "N", "Al", "N", "Al", "N", "Al", "N", "Al", "N", "Ga", "N", "Al", "N", "Al", "N", "Al", "N", "In", "N", "Al", "N"], "positions_A": [[0.0, 1.837, 1.282], [0.0, 1.837, 3.206], [1.591, 0.919, 3.847], [1.591, 0.919, 0.641], [0.0, 1.837, 6.412], [0.0, 1.837, 8.336], [1.591, 0.919, 8.977], [1.591, 0.919, 5.771], [-1.591, 4.593, 1.282], [-1.591, 4.593, 3.206], [0.0, 3.674, 3.847], [0.0, 3.674, 0.641], [-1.591, 4.593, 6.412], [-1.591, 4.593, 8.336], [0.0, 3.674, 8.977], [0.0, 3.674, 5.771], [3.182, 1.837, 1.282], [3.182, 1.837, 3.206], [4.773, 0.919, 3.847], [4.773, 0.919, 0.641], [3.182, 1.837, 6.412], [3.182, 1.837, 8.336], [4.773, 0.919, 8.977], [4.773, 0.919, 5.771], [1.591, 4.593, 1.282], [1.591, 4.593, 3.206], [3.182, 3.674, 3.847], [3.182, 3.674, 0.641], [1.591, 4.593, 6.412], [1.591, 4.593, 8.336], [3.182, 3.674, 8.977], [3.182, 3.674, 5.771]]}, "structure_after_relaxing": {"cell_A": [[6.364, 0.0, 0.0], [-3.182, 5.511, 0.0], [0.0, 0.0, 10.279]], "symbols": ["In", "N", "Al", "N", "Al", "N", "Al", "N", "Al", "N", "In", "N", "Al", "N", "Al", "N", "Al", "N", "Al", "N", "Ga", "N", "Al", "N", "Al", "N", "Al", "N", "In", "N", "Al", "N"], "positions_A": [[0.015, 1.818, 1.251], [0.013, 1.699, 3.35], [1.595, 0.903, 3.872], [1.729, 0.851, 0.544], [-0.01, 1.814, 6.457], [-0.013, 1.816, 8.401], [1.604, 0.905, 8.948], [1.566, 0.882, 5.813], [-1.597, 4.618, 1.223], [-1.71, 4.692, 3.11], [-0.017, 3.71, 3.872], [-0.016, 3.814, 0.608], [-1.609, 4.581, 6.462], [-1.627, 4.584, 8.373], [-0.027, 3.681, 8.988], [-0.115, 3.603, 5.988], [3.173, 1.821, 1.263], [3.17, 1.829, 3.202], [4.768, 0.925, 3.827], [4.636, 0.869, 0.6], [3.196, 1.85, 6.4], [3.181, 1.85, 8.379], [4.745, 0.922, 9.012], [4.804, 1.034, 5.719], [1.589, 4.612, 1.214], [1.708, 4.675, 3.134], [3.199, 3.687, 3.752], [3.189, 3.658, 0.672], [1.649, 4.594, 6.471], [1.601, 4.584, 8.583], [3.19, 3.658, 9.047], [3.331, 3.643, 5.655]]}}, "second_layer": {"material": "In0.0625Al0.625Ga0.3125N", "cell": "one special quasirandom structure of 32 atoms", "unstrained_a_by_Vegards_law_A": 3.154, "mean_strain_in_plane_percent": 0.89, "strain_along_growth_axis_percent": -0.32, "mean_tensile_stress_in_plane_GPa": 4.1, "mean_bond_lengths_A": {"Al–N": 1.904, "Ga–N": 1.961, "In–N": 2.1}, "band_gap_eV": {"HSE06": 4.177, "HSE06 with spin–orbit coupling": 4.174}, "HSE06_valleys_above_conduction_edge_eV": {"Γ": [0.0], "U": [1.61, 1.62, 1.61], "K": [2.12], "M": [2.29, 2.3, 2.34]}, "r2SCAN_splitting_of_top_two_valence_bands_by_strain_and_the_cells_low_symmetry_eV": 0.038, "structure_before_relaxing": {"cell_A": [[6.364, 0.0, 0.0], [-3.182, 5.511, 0.0], [0.0, 0.0, 10.112]], "symbols": ["Al", "N", "Al", "N", "Ga", "N", "Al", "N", "Al", "N", "Al", "N", "Ga", "N", "Al", "N", "Ga", "N", "Al", "N", "Ga", "N", "Al", "N", "Al", "N", "Ga", "N", "Al", "N", "In", "N"], "positions_A": [[0.0, 1.837, 1.264], [0.0, 1.837, 3.16], [1.591, 0.919, 3.792], [1.591, 0.919, 0.632], [0.0, 1.837, 6.32], [0.0, 1.837, 8.216], [1.591, 0.919, 8.848], [1.591, 0.919, 5.688], [-1.591, 4.593, 1.264], [-1.591, 4.593, 3.16], [0.0, 3.674, 3.792], [0.0, 3.674, 0.632], [-1.591, 4.593, 6.32], [-1.591, 4.593, 8.216], [0.0, 3.674, 8.848], [0.0, 3.674, 5.688], [3.182, 1.837, 1.264], [3.182, 1.837, 3.16], [4.773, 0.919, 3.792], [4.773, 0.919, 0.632], [3.182, 1.837, 6.32], [3.182, 1.837, 8.216], [4.773, 0.919, 8.848], [4.773, 0.919, 5.688], [1.591, 4.593, 1.264], [1.591, 4.593, 3.16], [3.182, 3.674, 3.792], [3.182, 3.674, 0.632], [1.591, 4.593, 6.32], [1.591, 4.593, 8.216], [3.182, 3.674, 8.848], [3.182, 3.674, 5.688]]}, "structure_after_relaxing": {"cell_A": [[6.364, 0.0, 0.0], [-3.182, 5.511, 0.0], [0.0, 0.0, 10.133]], "symbols": ["Al", "N", "Al", "N", "Ga", "N", "Al", "N", "Al", "N", "Al", "N", "Ga", "N", "Al", "N", "Ga", "N", "Al", "N", "Ga", "N", "Al", "N", "Al", "N", "Ga", "N", "Al", "N", "In", "N"], "positions_A": [[-0.001, 1.837, 1.237], [-0.003, 1.839, 3.153], [1.578, 0.922, 3.761], [1.558, 0.894, 0.643], [-0.001, 1.841, 6.322], [-0.0, 1.839, 8.308], [1.596, 0.91, 8.864], [1.574, 0.925, 5.644], [-1.571, 4.601, 1.288], [-1.544, 4.619, 3.183], [0.002, 3.669, 3.759], [0.004, 3.678, 0.654], [-1.564, 4.605, 6.289], [-1.46, 4.666, 8.234], [0.005, 3.689, 8.86], [0.036, 3.68, 5.653], [3.186, 1.812, 1.29], [3.185, 1.792, 3.239], [4.786, 0.92, 3.773], [4.809, 0.89, 0.632], [3.182, 1.808, 6.288], [3.18, 1.685, 8.239], [4.765, 0.903, 8.85], [4.789, 0.884, 5.664], [1.574, 4.602, 1.291], [1.544, 4.623, 3.179], [3.179, 3.686, 3.774], [3.182, 3.715, 0.852], [1.564, 4.606, 6.287], [1.455, 4.666, 8.173], [3.172, 3.68, 8.858], [3.148, 3.696, 5.754]]}}, "superlattice_before_relaxing": {"cell_A": [[6.364, 0.0, 0.0], [-3.182, 5.511, 0.0], [0.0, 0.0, 30.619]], "symbols": ["In", "N", "Al", "N", "Al", "N", "Al", "N", "Al", "N", "In", "N", "Al", "N", "Al", "N", "Al", "N", "Al", "N", "Ga", "N", "Al", "N", "Al", "N", "Al", "N", "In", "N", "Al", "N", "In", "N", "Al", "N", "Al", "N", "In", "N", "Al", "N", "Al", "N", "Al", "N", "Al", "N", "Al", "N", "Al", "N", "Ga", "N", "Al", "N", "Al", "N", "Al", "N", "Ga", "N", "Al", "N", "Ga", "N", "Al", "N", "Ga", "N", "Al", "N", "Al", "N", "Ga", "N", "Al", "N", "In", "N", "Al", "N", "Al", "N", "Al", "N", "Al", "N", "Ga", "N", "Al", "N", "Al", "N", "Ga", "N"], "positions_A": [[0.015, 1.818, 1.251], [0.013, 1.699, 3.35], [1.595, 0.903, 3.872], [1.729, 0.851, 0.544], [-0.01, 1.814, 6.457], [-0.013, 1.816, 8.401], [1.604, 0.905, 8.948], [1.566, 0.882, 5.813], [-1.597, 4.618, 1.223], [-1.71, 4.692, 3.11], [-0.017, 3.71, 3.872], [-0.016, 3.814, 0.608], [-1.609, 4.581, 6.462], [-1.627, 4.584, 8.373], [-0.027, 3.681, 8.988], [-0.115, 3.603, 5.988], [3.173, 1.821, 1.263], [3.17, 1.829, 3.202], [4.768, 0.925, 3.827], [4.636, 0.869, 0.6], [3.196, 1.85, 6.4], [3.181, 1.85, 8.379], [4.745, 0.922, 9.012], [4.804, 1.034, 5.719], [1.589, 4.612, 1.214], [1.708, 4.675, 3.134], [3.199, 3.687, 3.752], [3.189, 3.658, 0.672], [1.649, 4.594, 6.471], [1.601, 4.584, 8.583], [3.19, 3.658, 9.047], [3.331, 3.643, 5.655], [0.015, 1.818, 11.53], [0.013, 1.699, 13.629], [1.595, 0.903, 14.152], [1.729, 0.851, 10.824], [-1.597, 4.618, 11.502], [-1.71, 4.692, 13.389], [-0.017, 3.71, 14.152], [-0.016, 3.814, 10.888], [3.173, 1.821, 11.543], [3.17, 1.829, 13.481], [4.768, 0.925, 14.107], [4.636, 0.869, 10.88], [1.589, 4.612, 11.493], [1.708, 4.675, 13.413], [3.199, 3.687, 14.031], [3.189, 3.658, 10.951], [-0.001, 1.837, 16.656], [-0.003, 1.839, 18.572], [1.578, 0.922, 19.18], [1.558, 0.894, 16.062], [-0.001, 1.841, 21.741], [-0.0, 1.839, 23.727], [1.596, 0.91, 24.283], [1.574, 0.925, 21.063], [-1.571, 4.601, 16.707], [-1.544, 4.619, 18.602], [0.002, 3.669, 19.179], [0.004, 3.678, 16.073], [-1.564, 4.605, 21.708], [-1.46, 4.666, 23.653], [0.005, 3.689, 24.279], [0.036, 3.68, 21.072], [3.186, 1.812, 16.709], [3.185, 1.792, 18.658], [4.786, 0.92, 19.192], [4.809, 0.89, 16.051], [3.182, 1.808, 21.707], [3.18, 1.685, 23.658], [4.765, 0.903, 24.269], [4.789, 0.884, 21.083], [1.574, 4.602, 16.71], [1.544, 4.623, 18.598], [3.179, 3.686, 19.193], [3.182, 3.715, 16.271], [1.564, 4.606, 21.706], [1.455, 4.666, 23.592], [3.172, 3.68, 24.277], [3.148, 3.696, 21.173], [-0.001, 1.837, 26.789], [-0.003, 1.839, 28.705], [1.578, 0.922, 29.313], [1.558, 0.894, 26.195], [-1.571, 4.601, 26.84], [-1.544, 4.619, 28.735], [0.002, 3.669, 29.312], [0.004, 3.678, 26.206], [3.186, 1.812, 26.842], [3.185, 1.792, 28.791], [4.786, 0.92, 29.325], [4.809, 0.89, 26.184], [1.574, 4.602, 26.843], [1.544, 4.623, 28.731], [3.179, 3.686, 29.326], [3.182, 3.715, 26.404]]}, "superlattice_after_relaxing": {"cell_A": [[6.364, 0.0, 0.0], [-3.182, 5.511, 0.0], [0.0, 0.0, 30.619]], "symbols": ["In", "N", "Al", "N", "Al", "N", "Al", "N", "Al", "N", "In", "N", "Al", "N", "Al", "N", "Al", "N", "Al", "N", "Ga", "N", "Al", "N", "Al", "N", "Al", "N", "In", "N", "Al", "N", "In", "N", "Al", "N", "Al", "N", "In", "N", "Al", "N", "Al", "N", "Al", "N", "Al", "N", "Al", "N", "Al", "N", "Ga", "N", "Al", "N", "Al", "N", "Al", "N", "Ga", "N", "Al", "N", "Ga", "N", "Al", "N", "Ga", "N", "Al", "N", "Al", "N", "Ga", "N", "Al", "N", "In", "N", "Al", "N", "Al", "N", "Al", "N", "Al", "N", "Ga", "N", "Al", "N", "Al", "N", "Ga", "N"], "positions_A": [[0.018, 1.832, 1.25], [0.021, 1.705, 3.354], [1.605, 0.909, 3.87], [1.732, 0.861, 0.563], [-0.006, 1.819, 6.466], [-0.015, 1.82, 8.414], [1.6, 0.909, 8.966], [1.569, 0.888, 5.817], [-1.582, 4.627, 1.221], [-1.698, 4.695, 3.114], [-0.009, 3.714, 3.882], [0.013, 3.83, 0.609], [-1.606, 4.587, 6.469], [-1.63, 4.59, 8.384], [-0.032, 3.684, 8.996], [-0.112, 3.608, 6.0], [3.188, 1.824, 1.25], [3.184, 1.834, 3.2], [4.777, 0.934, 3.838], [4.656, 0.86, 0.582], [3.197, 1.855, 6.407], [3.176, 1.853, 8.389], [4.74, 0.927, 9.02], [4.808, 1.042, 5.731], [1.605, 4.623, 1.241], [1.718, 4.683, 3.154], [3.211, 3.691, 3.757], [3.191, 3.677, 0.695], [1.653, 4.6, 6.479], [1.597, 4.589, 8.595], [3.187, 3.662, 9.052], [3.336, 3.647, 5.664], [-0.0, 1.823, 11.549], [-0.01, 1.704, 13.657], [1.584, 0.904, 14.145], [1.72, 0.855, 10.85], [-1.61, 4.616, 11.517], [-1.728, 4.683, 13.412], [-0.01, 3.726, 14.152], [-0.027, 3.817, 10.897], [3.168, 1.828, 11.559], [3.166, 1.837, 13.509], [4.757, 0.901, 14.132], [4.626, 0.875, 10.887], [1.583, 4.614, 11.486], [1.704, 4.677, 13.395], [3.168, 3.698, 14.068], [3.182, 3.659, 10.955], [-0.011, 1.8, 16.672], [-0.009, 1.809, 18.577], [1.575, 0.91, 19.165], [1.559, 0.874, 16.053], [-0.003, 1.836, 21.72], [0.001, 1.837, 23.71], [1.595, 0.908, 24.279], [1.579, 0.917, 21.049], [-1.618, 4.586, 16.701], [-1.582, 4.604, 18.591], [-0.003, 3.657, 19.13], [-0.01, 3.666, 16.278], [-1.558, 4.597, 21.697], [-1.454, 4.665, 23.644], [0.007, 3.684, 24.276], [0.034, 3.675, 21.039], [3.175, 1.832, 16.65], [3.179, 1.793, 18.615], [4.778, 0.907, 19.176], [4.786, 0.873, 16.043], [3.181, 1.794, 21.71], [3.182, 1.68, 23.66], [4.771, 0.901, 24.265], [4.781, 0.876, 21.068], [1.599, 4.588, 16.698], [1.57, 4.608, 18.584], [3.173, 3.668, 19.219], [3.172, 3.713, 16.011], [1.556, 4.599, 21.695], [1.451, 4.666, 23.583], [3.173, 3.681, 24.259], [3.145, 3.684, 21.183], [0.006, 1.84, 26.808], [0.007, 1.847, 28.749], [1.618, 0.916, 29.31], [1.558, 0.897, 26.192], [-1.567, 4.601, 26.831], [-1.539, 4.62, 28.72], [0.01, 3.705, 29.33], [0.011, 3.675, 26.205], [3.193, 1.819, 26.821], [3.194, 1.803, 28.758], [4.766, 0.915, 29.323], [4.821, 0.892, 26.182], [1.583, 4.601, 26.837], [1.559, 4.623, 28.724], [3.192, 3.684, 29.327], [3.188, 3.719, 26.384]]}, "run_times": ["r²SCAN+rVV10 relaxation of a strained layer in VASP, 2 runs (32 atoms): 870 to 952 s each on 16 vCPUs (AMD EPYC).", "r²SCAN and HSE06 levels of a strained layer in VASP, 2 runs (32 atoms): 904 to 1,341 s each on 16 vCPUs (AMD EPYC).", "r²SCAN levels of a strained layer, without and with spin–orbit coupling, in VASP, 2 runs (32 atoms): 474 to 480 s each on 16 vCPUs (AMD EPYC, Intel Xeon).", "r²SCAN relaxation of the superlattice in VASP, 3 runs (96 atoms): 2,543 to 5,865 s each on 60 vCPUs (AMD EPYC)."]}